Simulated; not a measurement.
{"formula": "Cr2C", "space_group": "Pbcn", "property": "electric field gradients and quadrupole couplings", "method": {"name": "r²SCAN", "program": "dft", "known_error": "In our tests on 74 crystals, none a known magnet or with a U, 83 quadrupole couplings lay typically 10% from the measured ones, but small ones can be far off, and in four salts with nearly degenerate d orbitals Fe's Mössbauer splittings were mostly 1.6 to 3 times too large."}, "notes": ["The gradients are for atoms at rest. Vzz is the tensor's principal value of largest size. A coupling is the size of eQVzz/h, for the isotope's tabulated quadrupole moment Q (Stone, IAEA, INDC(NDS)-0833, 2021).", "The gradients are those of the magnetic state, whose order, uneven filling of the orbitals or slight distortion can give a site a gradient or an asymmetry that the structure's symmetry forbids. Where it makes a site's atoms differ, the largest is given. An NQR line leaves out the hyperfine field of that order, which would split it.", "The remaining notes are on the crystal's structure and ground state.", "r²SCAN puts the magnetic metals Cr, Fe and Co too low in energy beside many of their compounds, so one that has been made can seem unstable, most of all where that element is among its competing phases.", "r²SCAN can give a metal moments that are too large, or that the real one lacks, and can choose the wrong order."], "caution": "Some of these results are doubtful; see the notes after them.", "structure": {"cell": {"a": 4.524, "b": 5.611, "c": 4.99}, "sites": [["Cr", "8d", 0.2381, 0.103, 0.0741], ["C", "4c", 0, 0.3558, 0.25]], "relaxed_in": "r²SCAN", "starting_structure": "a calculated one from the Alexandria database"}, "values": {"sites": {"Cr": {"Vzz_1e21_V_per_m2": -3.58, "asymmetry": 0.82, "Vzz_axis": "at 25° to its shortest bond (to C)", "isotope": "53Cr", "quadrupole_coupling_size_MHz": 13.0, "highest_NQR_line_MHz": 7.19}, "C": {"Vzz_1e21_V_per_m2": 0.22, "asymmetry": 0.88}}}, "ground_state": {"method": "r²SCAN", "program": "dft", "energy_above_hull_meV_per_atom": 5, "magnetic_order": "antiferromagnetic"}, "notes_on_the_results": {"notes": ["By Löwdin's projections, Cr's d orbitals hold 5.00 electrons, and dxy + dx²−y² − (dxz + dyz)/2 − dz² is +0.06, with z along the axis of Vzz. These counts move charge from anions to cations, so they compare only between sites with like neighbours, and to about 0.03 electron. A positive imbalance makes Vzz more positive, but uneven p orbitals, which aren't counted, often outweigh it.", "At C, a coarser mesh of k-points may change the gradient by up to a quarter, or by 0.04 × 10²¹ V/m² where it is small.", "Where the asymmetry is near 1, Vzz's sign and axis say little.", "The remaining notes are on the crystal's structure and ground state.", "Learned potentials relaxed some other structures of this formula and put them higher, and DFT didn't calculate them, so one may still be lower."]}, "run_times": {"this_property": ["r²SCAN single point with electric field gradients, 2 runs (12 atoms, spin-polarised): 88 s (672 k-points) and 1.9 min (1,440 k-points) on 16 vCPUs (AMD EPYC).", "r²SCAN single point (12 atoms, 672 k-points, spin-polarised): 2.8 min on 16 vCPUs (Intel Xeon).", "Together these used 99 vCPU-minutes."]}}